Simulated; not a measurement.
{"formula": "Nb3AsSe3", "space_group": "P6_3/m", "property": "relaxed structure and formation energy", "method": {"name": "r²SCAN", "program": "dft", "known_error": "On compounds other than oxides and halides in our tests, it missed measured formation enthalpies by 0.06 eV per atom and volumes by 1.6% on average. Its competing phases and elements may have used any of our builds. Put on one zero, their energies agreed within 0.13 meV per atom in nine of ten, but about one magnetic run in fifty ended in another state."}, "notes": ["A learned potential took the relaxation's first steps, and DFT finished it. No distortion of lower symmetry was looked for, except any that an order of spins or orbitals brings, so the crystal may be unstable against one.", "The hull is built from a list of measured and predicted phases of these elements, in the same method. Most of those were relaxed by a learned potential and then loosely by DFT, which in a few left the potential's cell as it was.", "In our tests the cohesive energies of 22 transition metals missed by 0.4 eV per atom on average, and a compound carries its elements' errors in proportion.", "The states at the Fermi level are averaged over about 0.1 eV.", "Our list of phases has no other structure of this formula, so none was compared."], "values": {"formation_energy_eV_per_atom": -0.965, "energy_above_hull_meV_per_atom": 3, "cohesive_energy_eV_per_atom": 5.21, "band_gap_eV": 0.0, "states_at_fermi_level_per_eV_per_atom": 0.53, "unenhanced_sommerfeld_coefficient_mJ_per_K2_per_mol_of_atoms": 1.24, "density_g_per_cm3": 6.44, "volume_Å3_per_atom": 21.76, "magnetic_order": "none", "dimensions_of_bonding": 3, "is_polar": false, "nearest_neighbours_Å": {"Nb–Se": 2.59, "Nb–As": 2.65}, "neighbours": {"Nb": "4 Se (1 at 2.59, 2 at 2.60 and 1 at 2.77 Å), 2 As at 2.65 Å and 2 Nb at 3.01 Å [NbSe₄As₂ octahedron, angles 81 to 109°]", "As": "6 Nb at 2.65 Å", "Se": "4 Nb (1 at 2.59, 2 at 2.60 and 1 at 2.77 Å)"}, "lowest_mixture_of_other_formulas": [{"formula": "Nb5Se8", "space_group": "P6_3/mmc", "share_of_atoms": 0.464, "formation_energy_eV_per_atom": -1.043, "structure_is_by_analogy": true}, {"formula": "NbAs", "space_group": "I4_1md", "share_of_atoms": 0.286, "formation_energy_eV_per_atom": -0.792, "structure_is_from": "the Materials Project"}, {"formula": "Nb3Se4", "space_group": "P6_3/m", "share_of_atoms": 0.25, "formation_energy_eV_per_atom": -1.028, "structure_is_from": "the Materials Project"}], "energy_above_that_mixture_meV_per_atom": 3}, "structure": {"cell": {"a": 9.965, "c": 3.543}, "sites": [["Nb", "6h", 0.4924, 0.1179, 0.25], ["As", "2c", "1/3", "2/3", 0.25], ["Se", "6h", 0.3391, 0.2855, 0.25]], "relaxed_in": "r²SCAN", "before_relaxation": {"source": "a calculated one, made by putting other elements into a structure from the Materials Project or the Crystallography Open Database and relaxing it with the learned potential PET-OMat", "space_group": "P6_3/m", "cell": {"a": 10.053, "c": 3.529}, "sites": [["Nb", "6h", 0.4921, 0.117, 0.25], ["As", "2c", "1/3", "2/3", 0.25], ["Se", "6h", 0.3395, 0.2841, 0.25]]}}, "notes_on_the_results": {"notes": ["Through its 2 As and 4 Se, Nb shares faces with 2 Nb, edges with 4 Nb, and corners with 8 Nb (Nb–Se/As–Nb 125 to 136°).", "The formation energy is relative to bcc Nb, black As (not its usual form) and trigonal Se.", "The relaxed crystal is itself among the listed phases, one built by analogy with a form of Nb₃AsTe₃.", "No lower state came from starting with parallel or opposed spins. The first, coarse run had moments, which died in the relaxation."]}, "run_times": {"relaxation_and_ground_state": ["r²SCAN single point, 9 runs: from 13 s (14 atoms, 63 k-points, spin-polarised) to 69 s (14 atoms, 160 k-points, spin-polarised, light settings) on 4 vCPUs, summing to 4.9 min.", "r²SCAN single point, 2 runs (spin-polarised, light settings): 10 s (14 atoms, 160 k-points) and 22 s (28 atoms, 80 k-points) on 16 vCPUs.", "r²SCAN relaxation (14 atoms, 176 k-points, spin-polarised, 6 steps): 94 s on 4 vCPUs (Intel Xeon Platinum 8175M).", "r²SCAN relaxation (14 atoms, 176 k-points, spin-polarised, 6 steps): 18 s on 16 vCPUs (AMD EPYC).", "r²SCAN single point with band energies (14 atoms, 176 k-points, bands at 122 k-points): 59 s on 4 vCPUs (Intel Xeon Platinum 8488C).", "Together these used 43 vCPU-minutes."]}}